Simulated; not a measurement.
{"formula": "C6H14CuN4O12", "space_group": "P-1", "property": "relaxed structure and formation energy", "method": {"name": "r²SCAN+rVV10", "program": "dft", "known_error": "On molecular and organic crystals with hydrogen in our tests, none with a Hubbard U, it put 14 formation energies 0.1 eV per atom below their measured enthalpies, and made volumes 5% too small, on average. Its competing phases and elements may have used any of our builds. Put on one zero, their energies agreed within 0.13 meV per atom in nine of ten, but about one magnetic run in fifty ended in another state."}, "notes": ["The hull is built from a list of measured and predicted phases of these elements, in the same method. Most of those were relaxed by a learned potential and then loosely by DFT, which in a few left the potential's cell as it was.", "In our tests the cohesive energies of 22 transition metals missed by 0.4 eV per atom on average, and a compound carries its elements' errors in proportion.", "The formation energy leaves out zero-point energy, which matters with so much hydrogen, and in our tests those of compounds rich in N–H bonds lay 0.06 to 0.19 eV per atom below their measured enthalpies.", "The cohesive energy is relative to free atoms, and not to free molecules.", "An organic compound can lie far above the hull and still keep, since its bonds change only over high barriers.", "The groups are judged by their atoms' distances, and leave out bonds to metals.", "A label such as C1 counts that element's sites, in the structure's order.", "The formation energy is relative to fcc Cu, graphite, O₂ molecules, N₂ molecules and H₂ molecules.", "Our list of phases has no other structure of this formula, so none was compared.", "r²SCAN binds monovalent Cu in oxides too weakly against divalent Cu and the metal, by about 0.1 eV for each Cu atom in our test against measurement. So it makes Cu₂O unstable against CuO and Cu, though the real one is stable.", "Without a U, the gap in r²SCAN+rVV10 of a compound with moments on an open d shell can be several times too narrow.", "r²SCAN+rVV10 can choose the wrong magnetic order, or give one to a crystal that really has none."], "caution": "Some of these results are doubtful; see the notes after them.", "structure": {"cell": {"a": 5.203, "b": 6.568, "c": 10.096, "alpha": 74.99, "beta": 84.83, "gamma": 72.31}, "sites": [["Cu", "1a", 0, 0, 0], ["C", "2i", 0.0505, 0.6822, 0.254], ["C", "2i", 0.238, 0.167, 0.7306], ["C", "2i", 0.3805, 0.8541, 0.4329], ["O", "2i", 0.1148, 0.1904, 0.0879], ["O", "2i", 0.149, 0.5241, 0.3498], ["O", "2i", 0.1671, 0.735, 0.1397], ["O", "2i", 0.2132, 0.9981, 0.3533], ["O", "2i", 0.3027, 0.4455, 0.8886], ["O", "2i", 0.3373, 0.004, 0.8216], ["N", "2i", 0.3272, 0.7682, 0.5633], ["N", "2i", 0.3544, 0.237, 0.6089], ["H", "2i", 0.1377, 0.8283, 0.5999], ["H", "2i", 0.2123, 0.2823, 0.0194], ["H", "2i", 0.223, 0.115, 0.1709], ["H", "2i", 0.2097, 0.5982, 0.8888], ["H", "2i", 0.2335, 0.3682, 0.5418], ["H", "2i", 0.4775, 0.66, 0.6258], ["H", "2i", 0.4978, 0.4197, 0.878]], "relaxed_in": "r²SCAN+rVV10", "before_relaxation": {"source": "a measured one from the Crystallography Open Database", "space_group": "P-1", "cell": {"a": 5.258, "b": 6.833, "c": 10.314, "alpha": 72.69, "beta": 83.39, "gamma": 71.27}, "sites": [["Cu", "1a", 0, 0, 0], ["C", "2i", 0.0541, 0.6852, 0.2551], ["C", "2i", 0.2364, 0.1683, 0.7317], ["C", "2i", 0.3804, 0.8569, 0.4307], ["O", "2i", 0.1152, 0.1815, 0.082], ["O", "2i", 0.1505, 0.5316, 0.352], ["O", "2i", 0.1701, 0.7393, 0.1413], ["O", "2i", 0.2166, 0.999, 0.3505], ["O", "2i", 0.2958, 0.4525, 0.884], ["O", "2i", 0.3353, 0.0112, 0.8246], ["N", "2i", 0.3278, 0.774, 0.5608], ["N", "2i", 0.3549, 0.2352, 0.6101], ["H", "2i", 0.179, 0.822, 0.591], ["H", "2i", 0.182, 0.252, 0.024], ["H", "2i", 0.2, 0.12, 0.142], ["H", "2i", 0.228, 0.562, 0.891], ["H", "2i", 0.26, 0.334, 0.556], ["H", "2i", 0.445, 0.686, 0.611], ["H", "2i", 0.452, 0.426, 0.881]]}}, "values": {"formation_energy_eV_per_atom": -0.865, "energy_above_hull_meV_per_atom": 70, "cohesive_energy_eV_per_atom": 4.55, "band_gap_eV": 1.68, "gap_is_direct": false, "least_direct_gap_eV": 1.69, "density_g_per_cm3": 2.08, "volume_Å3_per_atom": 8.58, "magnetic_order": "ferromagnetic", "kind_of_order_is_decided_in_this_method": false, "net_moment_μB_per_formula_unit": 1.0, "covalent_groups_of_non_metals_per_formula_unit": {"C3H3N2O4": 2, "H2O": 4}, "dimensions_of_bonding": 0, "is_polar": false, "nearest_neighbours_Å": {"O–H": 0.97, "N–H": 1.02, "C–O": 1.22, "Cu–O": 1.95}, "neighbours": {"Cu": "6 O (2 at 1.95, 2 at 1.96 and 2 at 2.40 Å) [CuO₆ octahedron, uneven bonds, angles 77 to 103°]", "C1": "2 O at 1.23 and 1.27 Å (125° apart) and 1 C at 1.55 Å", "C2": "1 O at 1.22 Å, 1 N at 1.35 Å (O–C–N 127°) and 1 C at 1.55 Å", "C3": "1 O at 1.24 Å and 2 N at 1.33 and 1.40 Å", "O1": "2 H at 0.98 and 1.00 Å (110° apart) and 1 Cu at 1.96 Å", "O2 and O4": "1 C at 1.23 to 1.24 Å", "O3": "1 C at 1.27 Å and 1 Cu at 1.95 Å (C–O–Cu 122°)", "O5": "2 H at 0.97 and 0.98 Å (112° apart)", "O6": "1 C at 1.22 Å and 1 Cu at 2.40 Å (C–O–Cu 105°)", "N1": "2 H at 1.02 Å (122° apart) and 1 C at 1.33 Å", "N2": "1 H at 1.02 Å and 2 C at 1.35 and 1.40 Å (C–N–C 126°)", "H1, H5 and H6": "1 N at 1.02 Å, facing 1 O at 1.93 to 1.96 Å (N–H···O 147 to 168°)", "H2": "1 O at 1.00 Å, facing 1 O at 1.60 Å (O–H···O 166°)", "H3, H4 and H7": "1 O at 0.97 to 0.98 Å, facing 1 O at 1.75 to 1.87 Å (O–H···O 145 to 156°)"}, "lowest_mixture_of_other_formulas": [{"formula": "NH4HCO3", "space_group": "Pccn", "share_of_atoms": 0.676, "formation_energy_eV_per_atom": -0.965, "structure_is_from": "the Materials Project"}, {"formula": "C3H3O3N3", "space_group": "C2/c", "share_of_atoms": 0.162, "formation_energy_eV_per_atom": -0.711, "structure_is_from": "the Materials Project"}, {"formula": "CO2", "space_group": "Pa-3", "share_of_atoms": 0.122, "formation_energy_eV_per_atom": -1.384, "structure_is_from": "the Materials Project"}, {"formula": "Cu", "share_of_atoms": 0.027}, {"formula": "C", "share_of_atoms": 0.013}], "energy_above_that_mixture_meV_per_atom": 70}, "measured": ["Measured at 148 K: a = 5.258 Å, b = 6.833 Å, c = 10.314 Å, α = 72.69°, β = 83.39° and γ = 71.27° (Falvello et al., Inorganic Chemistry, 2002; COD 4318422). The relaxed volume is 5.2% smaller. In the measured cell, the relaxed fractional coordinates put every atom but H within 0.10 Å of its measured place, and every H within 0.33 Å. A measured place of H is often rough, above all where it was found with X-rays, which hardly see H and put it too near the atom that it is bonded to.", "Measured: volume 9.05 Å³/atom (148 K, diffraction)."], "notes_on_the_results": {"notes": ["DFT reaches this structure both by itself and after a learned potential has taken the relaxation's first steps. No distortion of lower symmetry was looked for, except any that an order of spins or orbitals brings, so the crystal may be unstable against one.", "Another state ties with parallel spins, which are shown by convention.", "The lowest orders that were compared lie within 1 meV per magnetic atom of each other, so in this method the crystal would order only below about 10 K, if at all, unless other pairs of spins couple more strongly.", "Its volume ends 5% smaller than in the measured structure from which it began. The calculation leaves out thermal and zero-point expansion.", "The strongest bonds, judged by their lengths, form separate CuC₆O₁₀N₄H₁₀ and H₂O groups, and the shortest contact between those is O–H at 1.60 Å. Between atoms other than H it is O–O at 2.59 Å.", "The relaxed crystal is itself among the listed phases, and the Materials Project or the COD lists a sample in its space group.", "The magnetic order is undecided, since the lowest states are too close to rank with confidence.", "The band gap is indirect, from the zone-boundary point k = (0.5, 0, 0.5) to a point near k = (−0.28, 0.39, 0.42). Both edges of the gap belong to the minority spin. The least direct gap within one spin lies at a point near k = (0.34, −0.36, 0.15). Here k is in the reciprocal axes of the conventional cell."]}, "run_times": {"relaxation_and_ground_state": ["The learned potential PET-MAD, first guess at the structure, which DFT may not use (37 atoms): 33 s on 4 vCPUs (AMD EPYC).", "r²SCAN+rVV10 single point, 17 runs: from 4 s (37 atoms, 24 k-points, light settings) to 15 s (74 atoms, 12 k-points, spin-polarised, light settings) on 16 vCPUs, summing to 2.6 min.", "r²SCAN+rVV10 relaxation, 6 runs (spin-polarised): from 14 s (37 atoms, 36 k-points, 2 steps) to 58 s (74 atoms, 84 k-points, 2 steps) on 16 vCPUs, summing to 3.4 min.", "r²SCAN+rVV10 single point with band energies, 2 runs (37 atoms, 168 k-points, spin-polarised): 45 s (bands at 113 k-points) and 61 s (bands at 86 k-points) on 16 vCPUs (Intel Xeon).", "Together these used 2.1 vCPU-hours."]}}